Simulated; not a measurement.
{"title": "Next cycle's ligand exchange, on β-Si₃N₄(0001) with 6.0 NH₂ and 6.0 NH per nm²: first HfCl₄ binds at N–H and loses Cl as HCl; then NH₃ replaces the grafted group's Cl with NH₂, releasing HCl (three times); and in this step AlCl₃ monomer binds at the grafted group's N–H and loses Cl as HCl", "sort": "next cycle's ligand exchange", "process": "Steps of this sort occur in a precursor's half-cycle of atomic layer deposition. These molecules and this surface are one of many combinations that were calculated for comparison, and need not be a working process.", "equation": "Hf–N–H* + AlCl₃ → Hf–N–AlCl₂* + HCl", "notation": "A star marks what is bound to the surface. The atoms before a grafted atom count the surface's hydrogens that its ligands have taken, and it may be bonded to more. AlCl₃ arrives as a monomer. Such compounds can form dimers or chains, and the energies leave out what it takes to part those.", "surface": "β-Si₃N₄(0001) with 6.0 NH₂ and 6.0 NH per nm², carrying the product of N–H* + HfCl₄ → N–HfCl₃* + HCl, and then of N–HfCl₃* + NH₃ → N–HfCl₂(NH₂)* + HCl, and then of N–HfCl₂(NH₂)* + NH₃ → N–HfCl(NH₂)₂* + HCl, and then of N–HfCl(NH₂)₂* + NH₃ → N–Hf(NH₂)₃* + HCl. Its Hf atom is bonded to one N and two NH₂ of the face's own", "molecules": ["HfCl₄, hafnium tetrachloride", "NH₃, ammonia", "AlCl₃, aluminium trichloride", "HCl, hydrogen chloride"], "series": [{"series": "on β-Si₃N₄(0001) with 6.0 NH₂ and 6.0 NH per nm²: first HfCl₄ binds at N–H and loses Cl as HCl; then NH₃ replaces the grafted group's Cl with NH₂, releasing HCl (three times); and in this step MCl₃ binds at the grafted group's N–H and loses Cl as HCl", "what_changes": "the central atom M", "here": "Al (monomer)"}, {"series": "on β-Si₃N₄(0001) with 6.0 NH₂ and 6.0 NH per nm²: first HfCl₄ binds at N–H and loses Cl as HCl; then NH₃ replaces the grafted group's Cl with NH₂, releasing HCl (three times); and in this step AlL₃ binds at the grafted group's N–H and loses L as HL", "what_changes": "the ligand L", "here": "Cl (monomer)"}, {"series": "on β-Si₃N₄(0001) with 6.0 NH₂ and 6.0 NH per nm², at a grafted M–NH₂: AlCl₃ monomer binds at N–H and loses Cl as HCl", "what_changes": "the hydroxide or amide that is grafted beneath", "here": "Hf(NH₂)₃"}], "method": {"slab": "The slab was cut from the bulk crystal, with five atomic planes. Its lowest layers are held at the bulk's places, and their cut bonds are capped with H. Its top was annealed with the learned potential PET-MAD-S 1.6, and r²SCAN+rVV10 then chose among several forms. The cell has r²SCAN+rVV10's own lattice constants. The crystal's own narrow channels run straight through the slab, to its held back. For this record DFT relaxed all but the 60 held atoms of the slab's 168 (HfSi₄₅N₇₂H₅₀), in a periodic cell of 13.16 by 13.16 Å at 120° (1.50 nm²) that is 27.5 Å high.", "dft": "Plane-wave PAW DFT in our DFT code, with a cutoff of 510 eV (around which the plane waves fade out), the Γ point alone, Gaussian smearing of 0.01 eV and a dipole correction. Each gas is one molecule in a box, at the same cutoff. Structures were converged on r²SCAN+rVV10's own forces, to 0.03 eV/Å unless a doubt says otherwise, by our optimiser, in which a learned potential only chooses the next point. Each energy is then a single point with a search for lower electronic states, magnetic ones included. The values in HSE06-D3(BJ), rev-vdW-DF2, RPBE and ωB97M-V are such single points on r²SCAN+rVV10's structures, and not those methods' own minima or saddles. RPBE has no dispersion term, so can put a state that dispersion binds, as it does a large adsorbed molecule, far too high.", "search": "Paths were searched with the potential PET-MAD (PET-MAD-S 1.6, learned from r²SCAN without spin), with D3(BJ) added. From 22 choices of reacting atoms it relaxed 221 poses with the bonds half made, tried to climb from 32 of them to saddles, and drove the bonds from 20 other starts, and found 32 paths, repeats included. The choices were of these sorts: at an NH₂ bonded to one Hf, with that group's own hydrogen; at an NH₂ bonded to one Hf, with the proton brought to an NH₂ bonded to one Hf; at an NH₂ bonded to one Hf, with the proton brought to an NH bonded to two Si; at an NH₂ bonded to one Hf, with the proton brought to an NH₂ bonded to one Si. A second learned potential made 170 further searches for saddles and relaxed 200 poses of the adsorbed gas. The path that is given began as the second potential's proposal. 6 of the lowest paths were then tried in DFT. The record gives one that runs downhill from the gas if there is one, and otherwise the lowest, preferring those without side reactions. Each saddle has a negative curvature in DFT, and was followed down on both sides. A lower path, or another reaction altogether, may exist. Any barrier between the gas and the path's start wasn't searched for in DFT.", "zero_point_terms": "They are harmonic, from the vibrations of 12 atoms at and around the reacting bonds, with all the others held. Each is for r²SCAN+rVV10's own states, and needn't suit a method whose value is between others.", "warnings": "The optimiser's points go through the program's interface for dynamics, which can warn of a trajectory's energy whenever the search jumps to an unrelated structure. A real change of electronic state at a given structure shows against its single point, and is then listed as a doubt."}, "known_errors": ["This sort of step missed our check against measurements. Against 4 measured apparent activation energies, of silanes with silica's OH and of water with Al–CH₃, with zero-point terms added, r²SCAN+rVV10 was off by 0.27 eV on average (31% of their mean size), and too low in 2. On the same structures the error was 0.26 eV (30%) in HSE06-D3(BJ), 0.28 eV (33%) in rev-vdW-DF2, 0.48 eV (56%) in RPBE. Of 5 differences over 0.3 eV between those cases, r²SCAN+rVV10 had the right sign in 3, and was off by 0.45 eV (55%) on average. One reference was measured in supercritical CO₂, and one is our slope through two measured rates. No barrier of a metal precursor, or on a nitride, was checked. As a rough test of energies, one molecule's ligand exchanges in r²SCAN+rVV10 released this share of a whole cycle's measured heat, which includes the film's condensation: 72% for Al₂O₃.", "In 97 random steps of this kind, searched with one potential, a second search with twice the tries found a path more than 0.1 eV lower, or one with no barrier, in 16, where barriers averaged 0.9 eV. Three slower ones hadn't ended, and neither search can find a mechanism that wasn't among its routes.", "On our structures, mostly of non-metals, VASP's single points repeated 133 of r²SCAN+rVV10's barriers to 0.008 eV on average (1% of their mean size), and 159 reaction energies to 0.012 eV (1%). A finer k-mesh moved such values by under 0.01 eV on average (under 1%), and by 0.17 eV at most.", "Energies are electronic ones, extrapolated to no smearing, with no zero-point, thermal or entropy terms and no spin–orbit coupling. They hold for this slab and coverage, and the slab's size wasn't varied for this case."], "doubts": ["Some of these results are doubtful; see the notes after them."], "reacting_bonds": {"site_and_mechanism": "at an NH₂ bonded to one Hf, with the proton brought to an NH₂ bonded to one Si (as the search began, since a pair that it drew together doesn't meet on the path)", "bonds_to_form": ["Al169–N160"], "bonds_to_break": ["N160–H162", "Al169–Cl170"], "pairs_that_the_search_drew_together": ["H162–Cl170", "H162–N151"]}, "outcome": "Two saddles were found on the path. The path's largest rise is from the adsorbed complex to the products apart.", "values": [{"quantity": "barrier", "definition": "The energy of saddle 2 less that of the adsorbed complex. It's the path's largest rise from a minimum to a later saddle. The path itself starts 0.32 eV above the latter, and no barrier between those two was calculated.", "eV": {"r²SCAN+rVV10": 1.24, "HSE06-D3(BJ)": 1.27, "rev-vdW-DF2": 1.11, "RPBE": 0.91, "ωB97M-V": 1.28}, "agreement": "The slab's 4 methods with dispersion span 0.17 eV, or 14% of r²SCAN+rVV10's value.", "zero_point_term_to_add_eV": {"r²SCAN+rVV10": -0.08}}, {"quantity": "saddle's energy from the gas", "definition": "The energy of saddle 2 less that of the reactants apart. It's negative where the saddle lies below the gas's level.", "eV": {"r²SCAN+rVV10": -1.96, "HSE06-D3(BJ)": -2.08, "rev-vdW-DF2": -1.79, "RPBE": -1.02, "ωB97M-V": -2.0}, "agreement": "The slab's 4 methods with dispersion agree on the sign, and span 0.29 eV, or 15% of r²SCAN+rVV10's value. RPBE, without dispersion, has the same sign as r²SCAN+rVV10.", "zero_point_term_to_add_eV": {"r²SCAN+rVV10": -0.05}}, {"quantity": "reverse barrier, out of an earlier well", "definition": "The energy of saddle 1 less that of intermediate 2. It's the largest such rise on the way back from the path's end. Intermediate 2 comes before the step's own change is complete, and from the path's end back to it the largest rise is only 0.02 eV in r²SCAN+rVV10.", "eV": {"r²SCAN+rVV10": 0.52, "HSE06-D3(BJ)": 0.53, "rev-vdW-DF2": 0.52, "RPBE": 0.56, "ωB97M-V": 0.48}, "agreement": "The slab's 4 methods with dispersion span 0.05 eV, or 10% of r²SCAN+rVV10's value.", "zero_point_term_to_add_eV": {"r²SCAN+rVV10": 0.01}}, {"quantity": "largest rise", "definition": "Each method's own largest rise from one state to a later one, between the reactants and the products, among the states that it calculated. In r²SCAN+rVV10 it's from the adsorbed complex to the products apart.", "eV": {"r²SCAN+rVV10": 1.7, "HSE06-D3(BJ)": 1.73, "rev-vdW-DF2": 1.51, "RPBE": 0.99, "ωB97M-V": 1.72}, "agreement": "The slab's 4 methods with dispersion span 0.22 eV, or 13% of r²SCAN+rVV10's value.", "zero_point_term_to_add_eV": {"r²SCAN+rVV10": -0.11}}, {"quantity": "adsorption energy", "definition": "The energy of the adsorbed complex less that of the reactants apart. It's negative where the gas binds, before it reacts. Only places near the reacting sites were searched.", "eV": {"r²SCAN+rVV10": -3.2, "HSE06-D3(BJ)": -3.35, "rev-vdW-DF2": -2.9, "RPBE": -1.93, "ωB97M-V": -3.28}, "agreement": "The slab's 4 methods with dispersion agree on the sign, and span 0.45 eV, or 14% of r²SCAN+rVV10's value. RPBE, without dispersion, has the same sign as r²SCAN+rVV10.", "zero_point_term_to_add_eV": {"r²SCAN+rVV10": 0.03}}, {"quantity": "reaction energy", "definition": "The energy of the products apart less that of the reactants apart. It's negative where the step releases energy. The surface after was relaxed from this path's end, and may not be in its lowest form.", "eV": {"r²SCAN+rVV10": -1.5, "HSE06-D3(BJ)": -1.62, "rev-vdW-DF2": -1.39, "RPBE": -0.94, "ωB97M-V": -1.56}, "agreement": "The slab's 4 methods with dispersion agree on the sign, and span 0.23 eV, or 15% of r²SCAN+rVV10's value. RPBE, without dispersion, has the same sign as r²SCAN+rVV10.", "zero_point_term_to_add_eV": {"r²SCAN+rVV10": -0.08}}, {"quantity": "reaction energy to the lowest product found", "definition": "The same equation's energy, to the lowest product of a separate search over sites and conformers, which a learned potential proposed and DFT relaxed. No path to that product was calculated. This case's series take this value. Its route or site, before it relaxed: at an NH₂ on Hf, with the protons on and beside the graft free to move. In it N151 is bonded to H157, H154, Si92 and Hf159; N160 is bonded to H161, H149, Al169 and Hf159; Al169 is bonded to N163, N160, Cl172 and Cl171.", "eV": {"r²SCAN+rVV10": -1.96, "HSE06-D3(BJ)": -2.05, "rev-vdW-DF2": -1.85, "RPBE": -1.48, "ωB97M-V": -2.03}, "agreement": "The slab's 4 methods with dispersion agree on the sign, and span 0.20 eV, or 10% of r²SCAN+rVV10's value. RPBE, without dispersion, has the same sign as r²SCAN+rVV10."}, {"quantity": "reaction energy before anything leaves", "definition": "The energy of the path's end less that of the reactants apart.", "eV": {"r²SCAN+rVV10": -1.98, "HSE06-D3(BJ)": -2.1, "rev-vdW-DF2": -1.83, "RPBE": -1.06, "ωB97M-V": -2.0}, "agreement": "The slab's 4 methods with dispersion agree on the sign, and span 0.27 eV, or 14% of r²SCAN+rVV10's value. RPBE, without dispersion, has the same sign as r²SCAN+rVV10.", "zero_point_term_to_add_eV": {"r²SCAN+rVV10": -0.03}}, {"quantity": "desorption energy of what leaves", "definition": "The energy of the products apart less that of the path's end. It includes the surface's relaxation afterwards, and no barrier to it was searched for.", "eV": {"r²SCAN+rVV10": 0.48, "HSE06-D3(BJ)": 0.49, "rev-vdW-DF2": 0.44, "RPBE": 0.12, "ωB97M-V": 0.44}, "agreement": "The slab's 4 methods with dispersion agree on the sign, and span 0.05 eV, or 10% of r²SCAN+rVV10's value. RPBE, without dispersion, has the same sign as r²SCAN+rVV10.", "zero_point_term_to_add_eV": {"r²SCAN+rVV10": -0.04}}], "rate_constants": {"about": "log₁₀ of rates in s⁻¹ over one saddle at one site, by harmonic transition-state theory. Each takes its method's energies, and r²SCAN+rVV10's quantum vibrations of the atoms that the zero-point terms cover, with those under 50 cm⁻¹ raised to that. The spread is that of the methods with dispersion. It isn't the whole error, since tunnelling, other paths, anharmonic motion and the other atoms' entropy are left out. None is given where a barrier is too low for the theory, or from a molecule that the method binds by under 3kT. They haven't been checked against measurements, and aren't rates of growth or etching.", "tables": [{"of": "From the adsorbed complex over saddle 2. The molecule can desorb instead, so this doesn't rank gases by how readily they react. The products lie above this saddle, so the whole step can be far slower.", "rates": [{"celsius": 100, "log10_per_second": {"r²SCAN+rVV10": -2.4, "HSE06-D3(BJ)": -2.8, "rev-vdW-DF2": -0.6, "RPBE": 2.0, "ωB97M-V": -3.0}, "spread_in_decades": 2.4}, {"celsius": 200, "log10_per_second": {"r²SCAN+rVV10": 0.9, "HSE06-D3(BJ)": 0.6, "rev-vdW-DF2": 2.3, "RPBE": 4.4, "ωB97M-V": 0.5}, "spread_in_decades": 1.8}, {"celsius": 300, "log10_per_second": {"r²SCAN+rVV10": 3.1, "HSE06-D3(BJ)": 2.9, "rev-vdW-DF2": 4.3, "RPBE": 6.0, "ωB97M-V": 2.8}, "spread_in_decades": 1.5}, {"celsius": 400, "log10_per_second": {"r²SCAN+rVV10": 4.6, "HSE06-D3(BJ)": 4.4, "rev-vdW-DF2": 5.6, "RPBE": 7.1, "ωB97M-V": 4.3}, "spread_in_decades": 1.3}]}, {"of": "Backwards from intermediate 2 over saddle 1.", "rates": [{"celsius": 100, "log10_per_second": {"r²SCAN+rVV10": 5.1, "HSE06-D3(BJ)": 5.0, "rev-vdW-DF2": 5.1, "RPBE": 4.5, "ωB97M-V": 5.6}, "spread_in_decades": 0.6}, {"celsius": 200, "log10_per_second": {"r²SCAN+rVV10": 6.7, "HSE06-D3(BJ)": 6.5, "rev-vdW-DF2": 6.6, "RPBE": 6.2, "ωB97M-V": 7.0}, "spread_in_decades": 0.5}, {"celsius": 300, "log10_per_second": {"r²SCAN+rVV10": 7.7, "HSE06-D3(BJ)": 7.5, "rev-vdW-DF2": 7.6, "RPBE": 7.2, "ωB97M-V": 7.9}, "spread_in_decades": 0.4}, {"celsius": 400, "log10_per_second": {"r²SCAN+rVV10": 8.4, "HSE06-D3(BJ)": 8.3, "rev-vdW-DF2": 8.3, "RPBE": 8.0, "ωB97M-V": 8.6}, "spread_in_decades": 0.3}]}]}, "notes": ["Where two minima follow each other on the path, the saddle between them wasn't located. They can differ in conformation or in bonding.", "In the search for the lowest product the protons around the graft could move. So its bridging N usually keeps both its H atoms, with a neighbouring group having lost one instead, and the graft can gain a further bond to the surface. The equation shows neither."], "states": {"about": "All of these are r²SCAN+rVV10's, unless a key names another method. An atom's number is its place in the cell, and a bonded neighbour is any atom within about 1.3 times the sum of the covalent radii, which at a saddle can be a mere contact. Energies count from the surface before the step, with any arriving gas far away. An imaginary wavenumber is from DFT's curvature along a direction that the optimiser's model gave, so its size is a lower limit. Stiff vibrations are the harmonic ones above 1300 cm⁻¹, of the atoms around the reacting bonds alone. A slab's gap and edges are those of the whole thin slab at its k-points, surface states and underside included, so they aren't the material's own. Where a molecule has no bound empty level, its LUMO is a state of its box. The dipole is the whole cell's, and is positive where its positive end is on top.", "in_order": [{"state": "the surface before the step", "is": "a minimum", "lengths_Å": {"N160–H162": 1.01, "H162–N151": 3.15}, "stiff_vibrations_per_cm": [1572, 1590, 3257, 3511, 3585, 3599], "bonded_neighbours_Å": {"N151": "H157 1.01, H154 1.02, Si92 1.71", "N160": "H161 1.01, H162 1.01, Hf159 2.10", "H162": "N160 1.01"}, "bader_charges_e": {"N151": -1.63, "N160": -1.3, "H162": 0.33}, "gap_eV": {"r²SCAN+rVV10": 3.63, "HSE06-D3(BJ)": 4.18}, "band_edges_from_the_vacuum_eV": {"r²SCAN+rVV10": {"highest_filled": -4.54, "lowest_empty": -0.9}, "HSE06-D3(BJ)": {"highest_filled": -5.14, "lowest_empty": -0.95}}, "dipole_e_Å": 0.51}, {"state": "the arriving gas", "is": "a molecule of AlCl₃", "lengths_Å": {"Al169–Cl170": 2.07}, "bonded_neighbours_Å": {"Al169": "Cl171 2.07, Cl172 2.07, Cl170 2.07", "Cl170": "Al169 2.07"}, "bader_charges_e": {"Al169": 2.44, "Cl170": -0.81}, "homo_lumo_gap_eV": {"r²SCAN+rVV10": 6.51, "HSE06-D3(BJ)": 7.14}}, {"state": "the adsorbed complex", "is": "a minimum off the path, the lowest that was found with the gas whole, which may lie at another site", "energy_eV": -3.2, "lengths_Å": {"Al169–Cl170": 2.29, "Al169–N166": 1.98, "Al169–N163": 2.0}, "stiff_vibrations_per_cm": [1561, 1564, 3325, 3500, 3510, 3584], "bonded_neighbours_Å": {"N163": "H164 1.01, H165 1.02, Al169 2.00, Hf159 2.25", "N166": "H168 1.01, H167 1.02, Al169 1.98, Hf159 2.25", "Al169": "N166 1.98, N163 2.00, Cl172 2.15, Cl170 2.29, Cl171 2.37", "Cl170": "Al169 2.29"}, "bader_charges_e": {"N163": -1.45, "N166": -1.45, "Al169": 2.5, "Cl170": -0.85, "sum over the atoms from the gas": -0.03}, "gap_eV": {"r²SCAN+rVV10": 3.76, "HSE06-D3(BJ)": 4.74}, "dipole_e_Å": -0.99, "other_bonds_since_the_reactants": "N151–Hf159, N163–Al169 and N166–Al169 formed"}, {"state": "the path's start", "is": "a minimum", "energy_eV": -2.89, "lengths_Å": {"Al169–N160": 1.98, "N160–H162": 1.02, "Al169–Cl170": 2.3, "H162–Cl170": 3.37, "H162–N151": 2.94}, "other_bonds_since_the_reactants": "N151–Hf159 and N163–Al169 formed"}, {"state": "saddle 1", "is": "a saddle", "energy_eV": -2.39, "lengths_Å": {"Al169–N160": 1.9, "N160–H162": 1.02, "Al169–Cl170": 2.93, "H162–Cl170": 2.38, "H162–N151": 2.56}, "angles_deg": {"H162–N160–Al169": 102, "Cl170–Al169–N160": 72}, "imaginary_wavenumber_per_cm": 110, "stiff_vibrations_per_cm": [1569, 1589, 3279, 3326, 3398, 3518], "bonded_neighbours_Å": {"N151": "H154 1.02, H157 1.03, Si92 1.75, Hf159 2.39", "N160": "H162 1.02, H161 1.02, Al169 1.90, Hf159 2.17", "H162": "N160 1.02", "Al169": "N160 1.90, N163 2.00, Cl172 2.11, Cl171 2.18", "Cl170": "none"}, "bader_charges_e": {"N151": -1.59, "N160": -1.57, "H162": 0.41, "Al169": 2.49, "Cl170": -0.82}, "gap_eV": {"r²SCAN+rVV10": 3.56, "HSE06-D3(BJ)": 4.51}, "dipole_e_Å": -1.14, "other_bonds_since_the_reactants": "N151–Hf159 and N163–Al169 formed"}, {"state": "intermediate 1", "is": "a minimum", "energy_eV": -2.89, "lengths_Å": {"Al169–N160": 1.88, "N160–H162": 1.05, "Al169–Cl170": 4.32, "H162–Cl170": 2.04, "H162–N151": 2.97}, "other_bonds_since_the_reactants": "N151–Hf159 and N163–Al169 formed"}, {"state": "intermediate 2", "is": "a minimum", "energy_eV": -2.91, "lengths_Å": {"Al169–N160": 1.89, "N160–H162": 1.05, "Al169–Cl170": 4.37, "H162–Cl170": 2.02, "H162–N151": 2.99}, "stiff_vibrations_per_cm": [1550, 1555, 2933, 3373, 3443, 3472], "bonded_neighbours_Å": {"N151": "H154 1.02, H157 1.02, Si92 1.78, Hf159 2.42", "N160": "H161 1.02, H162 1.05, Al169 1.89, Hf159 2.19", "H162": "N160 1.05", "Al169": "N160 1.89, N163 1.90, Cl172 2.10, Cl171 2.17", "Cl170": "none"}, "bader_charges_e": {"N151": -1.6, "N160": -1.61, "H162": 0.47, "Al169": 2.49, "Cl170": -0.79}, "gap_eV": {"r²SCAN+rVV10": 3.57, "HSE06-D3(BJ)": 4.55}, "dipole_e_Å": -0.75, "other_bonds_since_the_reactants": "N151–Hf159 and N163–Al169 formed"}, {"state": "saddle 2", "is": "a saddle", "energy_eV": -1.96, "lengths_Å": {"Al169–N160": 1.81, "N160–H162": 2.57, "Al169–Cl170": 4.23, "H162–Cl170": 1.3, "H162–N151": 3.53}, "angles_deg": {"H162–N160–Al169": 83, "Cl170–Al169–N160": 55}, "imaginary_wavenumber_per_cm": 292, "stiff_vibrations_per_cm": [1513, 2703, 3421, 3500, 3508], "bonded_neighbours_Å": {"N151": "H157 1.02, H154 1.02, Si92 1.76, Hf159 2.41", "N160": "H161 1.01, Al169 1.81, Hf159 2.02", "H162": "Cl170 1.30", "Al169": "N160 1.81, N163 1.90, Cl172 2.14, Cl171 2.18", "Cl170": "H162 1.30"}, "bader_charges_e": {"N151": -1.6, "N160": -1.77, "H162": 0.35, "Al169": 2.49, "Cl170": -0.38}, "gap_eV": {"r²SCAN+rVV10": 4.01, "HSE06-D3(BJ)": 4.71}, "dipole_e_Å": -0.49, "other_bonds_since_the_reactants": "N151–Hf159 and N163–Al169 formed"}, {"state": "the path's end", "is": "a minimum", "energy_eV": -1.98, "lengths_Å": {"Al169–N160": 1.8, "N160–H162": 3.01, "Al169–Cl170": 4.17, "H162–Cl170": 1.31, "H162–N151": 4.0}, "stiff_vibrations_per_cm": [1513, 2513, 3420, 3500, 3523], "bonded_neighbours_Å": {"N151": "H157 1.02, H154 1.02, Si92 1.76, Hf159 2.41", "N160": "H161 1.01, Al169 1.80, Hf159 2.02", "H162": "Cl170 1.31", "Al169": "N160 1.80, N163 1.89, Cl172 2.16, Cl171 2.18", "Cl170": "H162 1.31"}, "bader_charges_e": {"N151": -1.6, "N160": -1.77, "H162": 0.36, "Al169": 2.49, "Cl170": -0.41}, "gap_eV": {"r²SCAN+rVV10": 4.0, "HSE06-D3(BJ)": 4.69}, "dipole_e_Å": -0.4, "other_bonds_since_the_reactants": "N151–Hf159 and N163–Al169 formed"}, {"state": "the surface after the step", "is": "a minimum", "lengths_Å": {"Al169–N160": 1.81}, "stiff_vibrations_per_cm": [1516, 3401, 3500, 3523], "bonded_neighbours_Å": {"N151": "H157 1.02, H154 1.02, Si92 1.76, Hf159 2.43", "N160": "H161 1.01, Al169 1.81, Hf159 2.01", "Al169": "N160 1.81, N163 1.91, Cl172 2.13, Cl171 2.20"}, "bader_charges_e": {"N151": -1.6, "N160": -1.77, "Al169": 2.49}, "gap_eV": {"r²SCAN+rVV10": 4.04, "HSE06-D3(BJ)": 4.7}, "band_edges_from_the_vacuum_eV": {"r²SCAN+rVV10": {"highest_filled": -5.76, "lowest_empty": -1.73}, "HSE06-D3(BJ)": {"highest_filled": -6.38, "lowest_empty": -1.68}}, "dipole_e_Å": -0.5, "other_bonds_since_the_reactants": "N151–Hf159 and N163–Al169 formed"}, {"state": "the leaving gas", "is": "a molecule of HCl", "lengths_Å": {"H162–Cl170": 1.28}, "stiff_vibrations_per_cm": [2970], "bonded_neighbours_Å": {"H162": "Cl170 1.28", "Cl170": "H162 1.28"}, "bader_charges_e": {"H162": 0.29, "Cl170": -0.29}, "homo_lumo_gap_eV": {"r²SCAN+rVV10": 7.77, "HSE06-D3(BJ)": 8.29}}]}, "structures": {"about": "Positions in Å of the reacting groups and the atoms that hold them, with the vacuum along +z. The slab is periodic in its plane, so two bonded atoms may be printed a cell apart. The minima and saddles are r²SCAN+rVV10's.", "the path's start": "Si92 7.73 1.31 12.99; N151 6.66 1.22 14.39; H154 7.08 1.61 15.23; H157 5.84 1.81 14.19; Hf159 6.14 -1.02 15.11; N160 4.32 -0.06 15.86; H161 3.60 0.37 15.29; H162 4.64 0.69 16.47; N163 5.53 -2.19 16.91; Al169 3.66 -1.36 17.20; Cl170 1.53 -0.52 16.96; Cl171 2.79 -3.46 16.95; Cl172 4.12 -0.63 19.17", "saddle 1": "Si92 7.76 1.31 12.96; N151 6.72 1.25 14.38; H154 7.15 1.65 15.21; H157 5.90 1.83 14.18; Hf159 6.16 -0.96 15.08; N160 4.45 0.25 15.63; H161 3.56 0.31 15.11; H162 4.61 1.24 15.83; N163 5.37 -1.91 16.99; Al169 4.05 -0.45 17.35; Cl170 2.98 2.27 17.22; Cl171 2.20 -1.55 17.04; Cl172 4.68 0.08 19.30", "saddle 2": "Si92 7.71 1.32 12.98; N151 6.69 1.23 14.41; H154 7.27 1.40 15.23; H157 5.94 1.92 14.39; Hf159 6.08 -1.00 15.08; N160 4.37 -0.14 15.74; H161 3.78 0.60 15.38; H162 4.91 1.72 17.42; N163 5.54 -2.22 17.03; Al169 4.03 -1.10 17.24; Cl170 5.39 2.91 17.19; Cl171 2.33 -2.46 17.14; Cl172 4.01 0.06 19.04", "the path's end": "Si92 7.71 1.32 12.98; N151 6.69 1.23 14.41; H154 7.26 1.40 15.24; H157 5.94 1.92 14.39; Hf159 6.07 -1.00 15.07; N160 4.34 -0.16 15.68; H161 3.80 0.64 15.36; H162 4.78 1.87 17.86; N163 5.51 -2.19 17.04; Al169 4.01 -1.05 17.21; Cl170 5.24 2.93 17.25; Cl171 2.29 -2.39 17.20; Cl172 4.01 0.18 18.99"}, "notes_on_the_results": {"doubts": ["The prepared surface is metastable. A lowest product may gain by that same move.", "At saddle 2 none of the step's own bonds is clearly forming or breaking: each is either well beyond a bond's length or little changed by the unstable mode, in which H162 moves most. So it's either a very loose saddle or that of another motion on the way, such as a group's turning. Values that rest on it are this path's, and a better path may lie lower."]}, "run_times": ["search for the lowest product with the learned potential PET-MAD and D3(BJ), 5 runs (164 to 172 atoms): 511 to 1,324 s each on 16 vCPUs (AMD EPYC, Intel Xeon).", "first guesses at the step's saddles with the learned potential PET-MAD and D3(BJ), 5 runs (164 to 172 atoms): 559 to 1,262 s each on 16 vCPUs (AMD EPYC).", "relaxations with a learned potential, and not DFT, 6 runs (162 to 172 atoms): 26 to 48 s each on one shared H100.", "checks of the proposed structures with the learned potential PET-MAD and D3(BJ), 6 runs (164 to 172 atoms): 43 to 754 s each on 8 vCPUs (AMD EPYC, Intel Xeon).", "r²SCAN+rVV10 relaxation in our DFT code, with the learned potential PET-MAD choosing the steps, 31 runs (159 to 172 atoms): 32 to 154 s each on 16 vCPUs (AMD EPYC, Intel Xeon).", "r²SCAN+rVV10 single point in our DFT code, with a search for lower electronic states, 37 runs (159 to 172 atoms): 38 to 577 s each on 16 vCPUs (AMD EPYC, AMD EPYC 9755, Intel Xeon, Intel Xeon 6975P-C).", "r²SCAN+rVV10 relaxation of a molecule in our DFT code, with the learned potential PET-MAD choosing the steps, 4 runs (2 to 5 atoms): 14 to 25 s each on 8 vCPUs (AMD EPYC, Intel Xeon).", "r²SCAN+rVV10 single point of a molecule in our DFT code, with a search for lower electronic states, 4 runs (2 to 5 atoms): 14 to 29 s each on 8 vCPUs (AMD EPYC, Intel Xeon).", "search for the step's paths with the learned potential PET-MAD and D3(BJ) (172 atoms): 12,143 s on 16 vCPUs (AMD EPYC).", "searches for saddles and their ends with a learned potential, and not DFT, 3 runs (172 atoms): 52 to 600 s each on one shared H100.", "turning groups about their bonds, with no energies: 4 s on 4 vCPUs (AMD EPYC).", "r²SCAN+rVV10 search for saddles and their ends in our DFT code, with the learned potential PET-MAD choosing the steps (172 atoms): 2,202 s on 16 vCPUs (Intel Xeon).", "relaxations with the learned potential PET-MAD and D3(BJ) (170 atoms): 208 s on 16 vCPUs (AMD EPYC).", "rev-vdW-DF2 single point in our DFT code, with a search for lower electronic states, 3 runs (168 to 172 atoms): 40 to 80 s each on 16 vCPUs (AMD EPYC, Intel Xeon).", "RPBE single point in our DFT code, with a search for lower electronic states, 3 runs (168 to 172 atoms): 29 to 47 s each on 16 vCPUs (AMD EPYC, Intel Xeon).", "HSE06-D3(BJ) single point in our DFT code, with a search for lower electronic states (170 atoms): 25 s on one H100.", "ωB97M-V single point in our DFT code, with a search for lower electronic states (170 atoms): 30 s on one H100.", "rev-vdW-DF2 single point of a molecule in our DFT code, with a search for lower electronic states, 2 runs (2 to 4 atoms): 13 to 17 s each on 8 vCPUs (AMD EPYC, Intel Xeon).", "RPBE single point of a molecule in our DFT code, with a search for lower electronic states, 2 runs (2 to 4 atoms): 9 to 10 s each on 8 vCPUs (AMD EPYC, Intel Xeon).", "HSE06-D3(BJ) single point of a molecule in our DFT code, with a search for lower electronic states, 2 runs (2 to 4 atoms): 14 to 15 s each on 8 vCPUs (AMD EPYC, Intel Xeon).", "ωB97M-V single point of a molecule in our DFT code, with a search for lower electronic states, 2 runs (2 to 4 atoms): 30 to 48 s each on 8 vCPUs (AMD EPYC, Intel Xeon).", "HSE06-D3(BJ) single point in our DFT code, with a search for lower electronic states, 2 runs (168 to 172 atoms): 261 to 537 s each on 16 vCPUs (AMD EPYC, Intel Xeon).", "ωB97M-V single point in our DFT code, with a search for lower electronic states, 2 runs (168 to 172 atoms): 1,322 to 1,852 s each on 16 vCPUs (AMD EPYC, Intel Xeon).", "rev-vdW-DF2 single points on 5 structures in our DFT code, with a search for lower electronic states (172 atoms): 302 s on 16 vCPUs (Intel Xeon).", "RPBE single points on 5 structures in our DFT code, with a search for lower electronic states (172 atoms): 211 s on 16 vCPUs (AMD EPYC).", "HSE06-D3(BJ) single points on 5 structures in our DFT code, with a search for lower electronic states (172 atoms): 2,688 s on 16 vCPUs (Intel Xeon).", "ωB97M-V single points on 5 structures in our DFT code, with a search for lower electronic states (172 atoms): 4,127 s on 16 vCPUs (AMD EPYC).", "r²SCAN+rVV10 force constants by finite differences in our DFT code, 7 runs (168 to 172 atoms): 474 to 1,376 s each on 16 vCPUs (AMD EPYC, Intel Xeon).", "r²SCAN+rVV10 force constants by finite differences in our DFT code, 2 runs (2 to 4 atoms): 35 to 55 s each on 8 vCPUs (AMD EPYC, Intel Xeon)."]}